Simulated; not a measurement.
{"formula": "CaPtCd", "space_group": "Pnma", "property": "relaxed structure and formation energy", "method": {"name": "r²SCAN", "program": "our DFT code", "known_error": "On alloys and other crystals with few anions or none in our tests, it missed measured formation enthalpies by 0.05 eV per atom and volumes by 1.5% on average. Its competing phases and elements may have used one too. Put on one zero, their energies agreed within 0.13 meV per atom in nine of ten, but about one magnetic run in fifty ended in another state."}, "notes": ["A learned potential took the relaxation's first steps, and DFT finished it. No distortion of lower symmetry was looked for, except any that an order of spins or orbitals brings, so the crystal may be unstable against one.", "The values with spin–orbit coupling rest on a further run, with no atom moved. All the others leave it out. In our tests on six compounds, our DFT code and VASP differed by 0.01 eV per atom on average in the coupling's effect on the formation energy.", "The hull is built from a list of measured and predicted phases of these elements, in the same method. Most of those were relaxed by a learned potential and then loosely by DFT, which in a few left the potential's cell as it was.", "In our tests the cohesive energies of 22 transition metals missed by 0.4 eV per atom on average, and a compound carries its elements' errors in proportion.", "The states at the Fermi level are averaged over about 0.1 eV.", "The formation energy is relative to fcc Ca, fcc Pt and hcp Cd.", "Our list of phases has no other structure of this formula, so none was compared."], "values": {"formation_energy_eV_per_atom": -0.794, "energy_above_hull_meV_per_atom": 0, "cohesive_energy_eV_per_atom": 3.74, "band_gap_eV": 0.0, "states_at_fermi_level_per_eV_per_atom": 0.34, "unenhanced_sommerfeld_coefficient_mJ_per_K2_per_mol_of_atoms": 0.8, "density_g_per_cm3": 8.72, "volume_Å3_per_atom": 22.08, "magnetic_order": "none", "formation_energy_with_spin_orbit_eV_per_atom": -0.756, "band_gap_with_spin_orbit_eV": 0.0, "states_at_fermi_level_with_spin_orbit_per_eV_per_atom": 0.35, "dimensions_of_bonding": 3, "is_polar": false, "nearest_neighbours_Å": {"Pt–Cd": 2.76, "Ca–Pt": 3.05}, "neighbours": {"Ca": "5 Pt (2 at 3.05, 1 at 3.06 and 2 at 3.10 Å), 6 Cd at 3.32 to 3.51 Å and 4 Ca (2 at 3.74 and 2 at 3.83 Å)", "Pt": "4 Cd (1 at 2.76, 2 at 2.79 and 1 at 2.83 Å) and 5 Ca (2 at 3.05, 1 at 3.06 and 2 at 3.10 Å)", "Cd": "4 Pt (1 at 2.76, 2 at 2.79 and 1 at 2.83 Å), 2 Cd at 3.16 Å and 6 Ca at 3.32 to 3.51 Å [distorted cuboctahedron]"}, "lowest_mixture_of_other_formulas": [{"formula": "Ca2Pt2Cd", "space_group": "Immm", "share_of_atoms": 0.556, "formation_energy_eV_per_atom": -0.893, "structure_is_from": "the Materials Project"}, {"formula": "CaPtCd2", "space_group": "Cmcm", "share_of_atoms": 0.444, "formation_energy_eV_per_atom": -0.626, "structure_is_by_analogy": true}], "energy_above_that_mixture_meV_per_atom": -19}, "structure": {"cell": {"a": 7.241, "b": 4.298, "c": 8.513}, "sites": [["Ca", "4c", 0.0348, 0.25, 0.1772], ["Pt", "4c", 0.2586, 0.25, 0.8723], ["Cd", "4c", 0.142, 0.25, 0.5633]], "relaxed_in": "r²SCAN", "before_relaxation": {"source": "a calculated one from the Materials Project", "space_group": "Pnma", "cell": {"a": 7.25, "b": 4.306, "c": 8.541}, "sites": [["Ca", "4c", 0.0349, 0.25, 0.1769], ["Pt", "4c", 0.2586, 0.25, 0.8715], ["Cd", "4c", 0.1428, 0.25, 0.5629]]}}, "notes_on_the_results": {"notes": ["The relaxed crystal is itself among the listed phases, one from the Materials Project, and the Materials Project or the COD lists a sample in its space group.", "No lower state came from starting with parallel spins."]}, "run_times": {"relaxation_and_ground_state": ["Our DFT code, r²SCAN single point, 5 runs (12 atoms): from 20 s (120 k-points, light settings) to 42 s (320 k-points) on 4 vCPUs (AMD EPYC), summing to 2.7 min.", "Our DFT code, r²SCAN relaxation (12 atoms, 144 k-points, 5 steps): 17 s on 16 vCPUs (AMD EPYC).", "Our DFT code, r²SCAN single point with band energies (12 atoms, 168 k-points, bands at 170 k-points): 23 s on 16 vCPUs (AMD EPYC).", "Our DFT code, r²SCAN single point with density of states (12 atoms, 72 k-points, 576-point k-mesh for the density of states): 14 s on 16 vCPUs (AMD EPYC).", "Our DFT code, r²SCAN+SOC single point with density of states (12 atoms, 72 k-points, 576-point k-mesh for the density of states): 61 s on 16 vCPUs (AMD EPYC).", "Together these used 41 vCPU-minutes."]}}